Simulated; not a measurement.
{"formula": "CoPd3", "space_group": "P4/mmm", "property": "magnetic moments under pressure", "method": {"name": "r²SCAN, from cells of slightly less and more volume with the shape and atoms relaxed, at 0 K", "program": "dft", "known_error": "In our tests of r²SCAN on three strongly magnetic metals, the net moment's fall with pressure was within 12% of the measured one in two of them, but three times too small in YFe₂, and in 29 crystals whose d ln m/d ln V was 1 or more, another meta-GGA found no magnetic order in half, and typically differed by a factor of two in the rest."}, "notes": ["The remaining notes are on the crystal's structure and ground state.", "r²SCAN puts the magnetic metals Cr, Fe and Co too low in energy beside many of their compounds, so one that has been made can seem unstable, most of all where that element is among its competing phases.", "r²SCAN can give a metal moments that are too large, or that the real one lacks, and can choose the wrong order."], "caution": "Some of these results are doubtful; see the notes after them.", "structure": {"cell": {"a": 2.708, "c": 7.674}, "sites": [["Co", "1a", 0, 0, 0], ["Pd", "1b", 0, 0, 0.5], ["Pd", "2h", 0.5, 0.5, 0.2317]], "relaxed_in": "r²SCAN", "starting_structure": "a calculated one from the Alexandria database"}, "values": {"log_moment_slope_with_log_volume": -0.39, "hydrostatic_bulk_modulus_GPa": 166}, "ground_state": {"method": "r²SCAN", "program": "dft", "energy_above_hull_meV_per_atom": 4, "magnetic_order": "ferromagnetic", "kind_of_order_is_decided_in_this_method": false}, "notes_on_the_results": {"notes": ["With 2% less and more volume (steps of 0.02 in ln V), and the shape and atoms relaxed, in the same magnetic order, the pressure changes by +3.51 and −3.13 GPa, which is a bulk modulus of 166 GPa. Each 1% of volume changes a by 0.30% and c by 0.40%.", "The integral of the spin density's size, which is 0.84 μB per atom, changes by +0.59% when squeezed and by −0.98% when stretched, so d ln m/d ln V is −0.39. The net moment changes by +0.003 and −0.016 μB per formula unit.", "Its elastic constants didn't settle whether the structure is mechanically stable, and these results are for it with its symmetry kept.", "The remaining notes are on the crystal's structure and ground state.", "The magnetic order is undecided, since the lowest states are too close to rank with confidence."]}, "run_times": {"this_property": ["r²SCAN relaxation in a fixed cell, 7 runs (4 atoms, 3,468 k-points, spin-polarised): from 11 s (1 step) to 21 s (2 steps) on 16 vCPUs (AMD EPYC), summing to 1.8 min."]}}